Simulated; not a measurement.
{"formula": "RbAg2AuS2", "space_group": "C2/m", "property": "band gap under pressure", "method": {"name": "r²SCAN+rVV10, from cells of slightly less and more volume with the shape and atoms relaxed, at 0 K", "program": "dft", "known_error": "In our tests of r²SCAN on nine mostly stiff crystals without moments, the gap's dE/d ln V was on average 1.0 eV from the measured one and its dE/dP 7 meV per GPa, though a soft crystal's error per GPa can be many times that."}, "notes": ["The slopes leave out spin–orbit coupling, which can change them.", "The remaining notes are on the crystal's structure and ground state.", "r²SCAN+rVV10 puts Cu's and Ag's filled d levels too high, so such a compound's gap is typically 0.6 to 1.1 eV too narrow, and can close."], "caution": "Some of these results are doubtful; see the notes after them.", "structure": {"cell": {"a": 10.365, "b": 5.764, "c": 5.318, "beta": 91.91}, "sites": [["Rb", "2a", 0, 0, 0], ["Ag", "4f", 0.25, 0.25, 0.5], ["Au", "2d", 0, 0.5, 0.5], ["S", "4i", 0.3366, 0, 0.1873]], "relaxed_in": "r²SCAN+rVV10", "starting_structure": "a guess, made by putting other elements into another crystal's structure, and relaxing or resizing it with learned potentials"}, "values": {"gap_slope_with_pressure_meV_per_GPa": -93.4, "gap_slope_with_log_volume_eV": 1.46, "least_direct_gap_slope_with_log_volume_eV": -0.98, "hydrostatic_bulk_modulus_GPa": 15.7}, "ground_state": {"method": "r²SCAN+rVV10", "program": "dft", "energy_above_hull_meV_per_atom": 20, "band_gap_eV": 1.79, "band_gap_with_spin_orbit_eV": 1.71, "magnetic_order": "none"}, "notes_on_the_results": {"notes": ["With 2% less and more volume (steps of 0.02 in ln V), and the shape and atoms relaxed, the pressure changes by +0.34 and −0.28 GPa, which is a bulk modulus of 15.7 GPa. Each 1% of volume changes a by 0.00%, b by 0.04% and c by 0.96%, and the angles too.", "The r²SCAN+rVV10 gap changes by −28 meV when squeezed and by +30 meV when stretched, so dE/d ln V is 1.46 eV and dE/dP is −93.4 meV per GPa.", "The least direct gap changes by +22 meV when squeezed and by −18 meV when stretched, so its dE/d ln V is −0.98 eV and its dE/dP is 62.6 meV per GPa.", "A slope of under 1 eV in the volume is within the method's error, so even its sign is unsure."]}, "run_times": {"this_property": ["r²SCAN+rVV10 relaxation in a fixed cell, 9 runs (6 atoms, 256 k-points): from 8 s (1 step) to 17 s (3 steps) on 16 vCPUs (Intel Xeon), summing to 1.8 min.", "r²SCAN+rVV10 single point with band energies, 3 runs (6 atoms, bands at 67 k-points): from 13 s (72 k-points) to 26 s (50 k-points) on 4 vCPUs (Intel Xeon), summing to 65 s.", "Together these used 33 vCPU-minutes."]}}